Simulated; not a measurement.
{"formula": "LaPd6Al", "space_group": "P4/mmm", "property": "plasma frequency and Fermi velocity", "method": {"name": "r²SCAN", "program": "The DFT code and BoltzTraP2 26.3.1", "known_error": "In our tests on 28 metals, its plasma frequencies missed the measured ones by 13% in the median and were mostly too high, most of all in the magnets Fe and FeSn, at 1.7 and 2.6 times the measured."}, "notes": ["BoltzTraP2 interpolated the bands from 942 irreducible k-points. The sums over the Fermi surface are at 300 K, without spin–orbit coupling. The plasma frequency is Drude's, unscreened. All electrons are taken to have one mean free path λ, which isn't calculated. Correlations that make electrons heavier are left out."], "values": {"plasma_frequency_eV": 3.11, "rms_fermi_velocity_1e5_m_per_s": 3.9, "resistivity_times_mean_free_path_1e-16_ohm_m2": 23.9, "lowest_plasma_frequency_eV": 3.03, "highest_plasma_frequency_eV": 3.25, "resistivity_times_mean_free_path_along_best_axis_1e-16_ohm_m2": 22.4, "resistivity_times_mean_free_path_along_worst_axis_1e-16_ohm_m2": 24.8}, "structure": {"cell": {"a": 4.123, "c": 7.807}, "sites": [["La", "1a", 0, 0, 0], ["Pd", "1c", 0.5, 0.5, 0], ["Pd", "1d", 0.5, 0.5, 0.5], ["Pd", "4i", 0, 0.5, 0.2786], ["Al", "1b", 0, 0, 0.5]], "relaxed_in": "r²SCAN", "starting_structure": "a calculated one from the Alexandria database"}, "ground_state": {"method": "r²SCAN", "program": "dft", "energy_above_hull_meV_per_atom": 43, "magnetic_order": "none"}, "notes_on_the_results": {"notes": ["The plasma frequency is 3.03 eV in the ab plane and 3.25 along c, with a root mean square of 3.11. On their own k-mesh, these sums have 0.40 states per eV and atom at the Fermi level.", "The resistivity times λ is 24.8 × 10⁻¹⁶ Ω m² in the ab plane and 22.4 along c, with a harmonic mean of 23.9."]}, "run_times": {"this_property": ["r²SCAN single point with band energies, 2 runs (8 atoms, 384 k-points): 15 s (bands at 147 k-points) and 16 s (bands at 65 k-points) on 4 vCPUs (AMD EPYC).", "r²SCAN single point with band energies, 5 runs (8 atoms, 384 k-points): from 11 s (bands at 369 k-points) to 18 s (bands at 942 k-points) on 16 vCPUs, summing to 75 s.", "BoltzTraP2, band interpolation and Boltzmann transport, 4 runs (8 atoms, 5 bands): from 5 s (65 irreducible k-points) to 9 s (942 irreducible k-points) on 4 vCPUs (AMD EPYC), summing to 26 s.", "Together these used 24 vCPU-minutes."]}}